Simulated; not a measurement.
{"formula": "ScWN3", "space_group": "R3c", "property": "self-trapping of a carrier as a small polaron", "of": {"carrier": "hole"}, "method": {"name": "r²SCAN supercell at one k-point, searched from several distortions in PBEsol, with the carrier's self-interaction avoided by taking its energy from an orbital of the distorted, neutral cell and its forces from a run with a twentieth of it, and corrected for the cell's size", "program": "VASP 6.6.1, with our DFT code for the permittivities, and pydefect 0.10.1 for the correction", "known_error": "In 34 cases in oxides and halides, of which only three were free holes, it agreed with measurement on whether a carrier traps itself."}, "notes": ["A starting distortion around a single atom was calculated for N, and for no other element.", "The values leave out spin–orbit coupling.", "The remaining notes are on the crystal's structure and ground state.", "The gap in r²SCAN is typically 20 to 30% too narrow, by our tests.", "With spin–orbit coupling a gap in r²SCAN is usually too narrow, so it needn't be nearer the real one than the gap without."], "caution": "Some of these results are doubtful; see the notes after them.", "values": {"trapping_energy_eV": 0.0}, "structure": {"cell": {"a": 5.318, "c": 14.16}, "sites": [["Sc", "6a", 0, 0, 0], ["W", "6a", 0, 0, 0.2207], ["N", "18b", 0.0545, 0.3402, 0.2782]], "relaxed_in": "r²SCAN", "starting_structure": "a calculated one from the Alexandria database"}, "ground_state": {"method": "r²SCAN", "program": "our DFT code", "energy_above_hull_meV_per_atom": 49, "magnetic_order": "none"}, "notes_on_the_results": {"notes": ["The supercell has 80 atoms, and its images lie 10.6 Å apart. In that cell, at one mean-value k-point, away from Γ, VASP relaxed one starting distortion with PBEsol, in which it never bound the hole, and then that one with r²SCAN. In r²SCAN, at that k-point, the undistorted cell's highest filled orbital is 85% on N, 9% on Sc and 6% on W, counting only what lies within spheres about the atoms.", "No self-trapped hole was found. Held on a single N (one with 2 Sc and 2 W neighbours), it costs 0.00 eV more than a free hole at the valence-band top, and is on the verge of spreading out. So the trapping energy is given as 0, though that cost is within this method's error. A large polaron, wider than the cell, isn't ruled out."]}, "run_times": {"this_property": ["Our DFT code, r²SCAN single point (10 atoms, 108 k-points): 9 s on 4 vCPUs (AMD EPYC).", "Our DFT code, r²SCAN DFPT Γ-point phonons, permittivity and Born charges with their ground state (10 atoms, 5×5×5 k-mesh, further k-points of its own for the field's response): 23 s on 16 vCPUs (AMD EPYC).", "pydefect, finite-size charge corrections: 3 s on 4 vCPUs (Intel Xeon)."]}}